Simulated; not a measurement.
{"formula": "HgIn2Te2Se2", "space_group": "P1", "property": "band gap", "method": {"name": "HSE06, without phonons or spin–orbit coupling, but for the values that name the coupling", "program": "dft", "known_error": "In our tests on 150 semiconductors to which it gave 1 to 4 eV, HSE06 missed the measured gap by 0.3 eV on average, and was up to about 1 eV too narrow in ionic ones."}, "notes": ["The change that spin–orbit coupling makes to the gap is from HSE06 made self-consistent with it.", "In our tests on 16 gaps under 4 eV, HSE06 with the coupling was 0.2 eV narrower than measured on average, and it can be 1 eV narrower in an ionic crystal."], "values": {"band_gap_eV": 1.25, "gap_type": "direct", "valence_top_at": "Γ", "conduction_bottom_at": "Γ", "least_direct_gap_eV": 1.25, "band_gap_with_spin_orbit_eV": 1.08, "least_direct_gap_with_spin_orbit_eV": 1.08}, "structure": {"cell": {"a": 6.029, "b": 6.127, "c": 7.359, "alpha": 113.71, "beta": 113.88, "gamma": 90.1}, "sites": [["Hg", "1a", 0, 0, 0], ["In", "1a", 0.2661, 0.7509, 0.4947], ["In", "1a", 0.4951, 0.5172, 0.9909], ["Te", "1a", 0.0793, 0.141, 0.7091], ["Te", "1a", 0.8546, 0.3718, 0.2795], ["Se", "1a", 0.4054, 0.8975, 0.2616], ["Se", "1a", 0.6314, 0.6006, 0.7274]], "relaxed_in": "r²SCAN+rVV10", "starting_structure": "a calculated one from the Open Quantum Materials Database"}, "ground_state": {"method": "r²SCAN+rVV10", "program": "dft", "energy_above_hull_meV_per_atom": 10, "band_gap_eV": 0.88, "band_gap_with_spin_orbit_eV": 0.74, "magnetic_order": "none"}, "run_times": {"this_property": ["HSE06 single point with band energies (7 atoms, 100 k-points, bands at 3 k-points): 24 s on 32 vCPUs (Intel Xeon).", "HSE06 single point (7 atoms, 3×3×3 k-mesh): 8 s on 16 vCPUs (AMD EPYC).", "HSE06+SOC single point (7 atoms, 3×3×3 k-mesh): 77 s on 16 vCPUs (Intel Xeon).", "Together these used 35 vCPU-minutes."]}}